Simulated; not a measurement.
{"formula": "K3Ta2AsSe11", "space_group": "Cc", "property": "relaxed structure and ground state", "method": {"name": "revPBE", "program": "dft", "in_general": "The crystal is relaxed with density functional theory in a plane-wave PAW code, using revPBE, a GGA functional, with spin. DFT starts from a learned potential's guess (PET-MAD or PET-OMat) where that lies near the starting structure, and from the starting structure too where the guess goes far. A few collinear magnetic orders are tried wherever a moment survives, and the relaxation keeps the starting symmetry unless such an order lowers it. All this is at 0 K, for perfectly ordered crystals, without zero-point energy, spin–orbit coupling, a Hubbard U or long-range dispersion forces."}, "values": {"volume_Å3_per_atom": 33.34, "density_g_per_cm3": 4.17, "formation_energy_eV_per_atom": -0.702, "band_gap_eV": 1.29, "least_direct_gap_eV": 1.33, "magnetic_order": "none"}, "structure": {"cell": {"a": 15.631, "b": 14.066, "c": 10.414, "beta": 98.02}, "sites": [["K", "4a", 0, 0.0681, 0], ["K", "4a", 0.1245, 0.4008, 0.7577], ["K", "4a", 0.246, 0.0659, 0.6369], ["Ta", "4a", 0.2048, 0.2277, 0.2702], ["Ta", "4a", 0.3916, 0.2963, 0.0961], ["As", "4a", 0.4666, 0.1561, 0.835], ["Se", "4a", 0.0362, 0.1621, 0.6805], ["Se", "4a", 0.1031, 0.2945, 0.0731], ["Se", "4a", 0.121, 0.3442, 0.4144], ["Se", "4a", 0.1413, 0.0812, 0.3237], ["Se", "4a", 0.2239, 0.2, 0.0242], ["Se", "4a", 0.3056, 0.4514, 0.0269], ["Se", "4a", 0.3063, 0.3992, 0.2454], ["Se", "4a", 0.3218, 0.2581, 0.475], ["Se", "4a", 0.3714, 0.1733, 0.2989], ["Se", "4a", 0.4056, 0.3119, 0.8475], ["Se", "4a", 0.4116, 0.1095, 0.0369]], "relaxed_in": "revPBE", "starting_structure": "a measured one from the Crystallography Open Database", "before_relaxation": {"space_group": "Cc", "cell": {"a": 14.924, "b": 12.938, "c": 9.943, "beta": 100.32}, "sites": [["K", "4a", 0, 0.0675, 0], ["K", "4a", 0.1196, 0.4193, 0.7515], ["K", "4a", 0.2468, 0.0768, 0.6657], ["Ta", "4a", 0.2014, 0.2274, 0.272], ["Ta", "4a", 0.3861, 0.2904, 0.0871], ["As", "4a", 0.4651, 0.1494, 0.818], ["Se", "4a", 0.0383, 0.1704, 0.6733], ["Se", "4a", 0.0902, 0.3098, 0.0718], ["Se", "4a", 0.1208, 0.3481, 0.4265], ["Se", "4a", 0.1297, 0.0765, 0.3289], ["Se", "4a", 0.2062, 0.2015, 0.0126], ["Se", "4a", 0.3006, 0.4625, 0.0241], ["Se", "4a", 0.3089, 0.4046, 0.2488], ["Se", "4a", 0.3337, 0.2471, 0.4821], ["Se", "4a", 0.3703, 0.1554, 0.2944], ["Se", "4a", 0.3952, 0.3136, 0.828], ["Se", "4a", 0.4006, 0.0925, 0.0125]]}}, "measured": ["Measured at an unlisted temperature: a = 14.924 Å, b = 12.938 Å, c = 9.943 Å and β = 100.32° (Do and Kanatzidis, Journal of Alloys and Compounds 381, 41, 2004; COD 1536479). The relaxed volume is 20.0% larger. In the measured cell, the relaxed fractional coordinates put the farthest atom 0.34 Å from its measured place. One K atom's nearest neighbours in the measured crystal include Se at 3.47 Å, and in the relaxed one those two lie 3.94 Å apart."], "notes_on_the_results": {"notes": ["Relaxed K₃Ta₂AsSe₁₁: space group Cc, 34 atoms in the primitive cell, 33.34 Å³ per atom, 4.17 g/cm³", "Neighbours: K1 has 10 Se at 3.50 to 4.13 Å [2 more Se at 4.43 to 4.53 Å]. K2 has 9 Se at 3.66 to 4.17 Å [2 more Se at 4.47 to 4.54 Å]. K3 has 6 Se at 3.41 to 3.92 Å and 1 As at 3.97 Å [1 more Se at 4.13 Å]. Ta1 and Ta2 have 7 Se at 2.38 to 2.95 Å [distorted TaSe₇ pentagonal bipyramid]. As has 3 Se (1 at 2.40, 1 at 2.44 and 1 at 2.47 Å) and 1 K at 3.97 Å. Se1 and Se4 have 1 Ta at 2.38 to 2.39 Å and 4 K at 3.41 to 3.77 Å. Se2, Se6 and Se8 have 1 Se at 2.39 to 2.42 Å, 1 Ta at 2.59 to 2.64 Å (Se–Se–Ta 63 to 64°) and 2 K at 3.48 to 3.76 Å. Se3 and Se11 have 1 As at 2.44 to 2.47 Å, 1 Ta at 2.68 to 2.73 Å (As–Se–Ta 90 to 110°) and 2 K at 3.66 to 3.94 Å. Se5 has 1 Se at 2.42 Å, 2 Ta at 2.65 and 2.95 Å and 3 K (1 at 3.92, 1 at 3.94 and 1 at 4.11 Å). Se7 and Se9 have 1 Se at 2.39 to 2.41 Å, 2 Ta at 2.62 to 2.92 Å and 2 K at 3.76 to 4.17 Å. Se10 has 1 As at 2.40 Å, 1 Ta at 2.64 Å (As–Se–Ta 94°) and 1 K at 4.13 Å. The shortest Ta–Ta distance is 3.77 Å.", "Formation energy: −0.702 eV per atom, from bcc K (space group Im-3m), bcc Ta (space group Im-3m), grey As (space group R-3m) and trigonal Se (space group P3_121).", "Magnetism: no moments survive from a start with parallel spins.", "Band gap (revPBE): 1.29 eV, indirect, from the zone-boundary point k = (1, 0, 0) to a point near k = (0.9, 0.01, −0.54). At their nearest, the two edges' k-points lie 0.28 Å⁻¹ apart. The least direct gap is 1.33 eV, at a point near k = (0.74, 0.05, −0.57). Here k is in the reciprocal axes of the conventional cell."]}, "run_times": {"this_calculation": ["The learned potential PET-MAD, first guess at the structure, which DFT may not use (34 atoms): 11 s on 4 vCPUs (Intel Xeon).", "revPBE single point, 2 runs (34 atoms): 17 s (12 k-points, spin-polarised) and 69 s (48 k-points) on 16 vCPUs.", "revPBE relaxation, 2 runs (34 atoms, 12 k-points): 18 s (2 steps) and 74 s (12 steps) on 16 vCPUs (Intel Xeon).", "revPBE single point with band energies, 3 runs (34 atoms, 12 k-points): from 27 s (bands at 30 k-points) to 96 s (bands at 45 k-points) on 16 vCPUs, summing to 2.7 min.", "Together these used 92 vCPU-minutes."]}}